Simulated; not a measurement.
{"formula": "NbIrGa", "space_group": "P-62m", "property": "orbital make-up of the electronic states", "method": {"name": "r²SCAN, with Löwdin's projections of the states", "program": "our DFT code", "known_error": "In our tests on 61 crystals, our DFT code and VASP agreed within 0.05 eV on a centre and 1 point on a share nine times in ten, but another choice of orbitals often changes a share by 10 to 60% of itself, and typically moves a centre by 0.1 eV, or by 0.3 for an early metal's d and 0.7 for a metal's p."}, "notes": ["Our DFT code projects the states on free atoms' orbitals, made orthogonal by Löwdin's method, and our own script averages over energy, so counts and shares are approximate.", "A shell's centre is the mean energy of the middle 80% of its filled states, over all its element's atoms, and its marks are the means around their 10% and 90% points. Its count includes its share of the bonds, so a formally empty shell has one too.", "Energies are from the Fermi level, and states are counted down to −12 eV, or −17 for Nb 4d, Ga 4s and Ga 4p. A shell may have gaps between its marks, so its centre is a mean and needn't be a level. Weight in a distant band can pull a mark far out, and the centre too.", "Densities of states are of both spins, and are converged to about 5%, except beside narrow peaks and in dips. Those at the Fermi level are averaged over about 0.1 eV, so beside a steep edge they take in its tail.", "The rest of the states lies in shells that aren't named, such as most elements' outer s, or in no orbital, as between the atoms. Most metals' empty p shells aren't projected on, so their neighbours' counts and shares take in part of that weight.", "These states are calculated without spin–orbit coupling, which would split Ir 5d."], "structure": {"cell": {"a": 7.431, "c": 2.911}, "sites": [["Nb", "3f", 0.3669, 0, 0], ["Ir", "1a", 0, 0, 0], ["Ir", "2d", "1/3", "2/3", 0.5], ["Ga", "3g", 0.7051, 0, 0.5]], "relaxed_in": "r²SCAN", "starting_structure": "a calculated one from the Open Quantum Materials Database"}, "values": {"filled_shells": {"Nb 4d": {"electrons_per_atom": 4.2, "centre_eV": -2.99, "lower_mark_eV": -6.3, "upper_mark_eV": -0.7}, "Ir 5d": {"electrons_per_atom": 7.9, "centre_eV": -3.69, "lower_mark_eV": -5.6, "upper_mark_eV": -1.7}, "Ga 4s": {"electrons_per_atom": 1.1, "centre_eV": -7.81, "lower_mark_eV": -9.9, "upper_mark_eV": -3.0}, "Ga 4p": {"electrons_per_atom": 2.3, "centre_eV": -4.0, "lower_mark_eV": -7.6, "upper_mark_eV": -1.1}}, "states_at_the_fermi_level_per_eV_per_atom": 0.37, "mean_states_per_eV_per_atom_in_ranges_from_the_fermi_level": {"−1.5 to 0 eV": 0.54, "−0.3 to 0 eV": 0.36, "0 to 0.3 eV": 0.34, "0 to 1.5 eV": 0.68}, "shares_at_the_fermi_level_percent": {"Nb 4d": 49, "Ir 5d": 28, "Ga 4p": 17, "Ga 4s": 1, "the rest": 6}, "states_at_the_fermi_level_per_eV_per_atom_of_its_element": {"Nb 4d": 0.54, "Ir 5d": 0.31, "Ga 4s": 0.011, "Ga 4p": 0.19}}, "ground_state": {"method": "r²SCAN", "program": "our DFT code", "energy_above_hull_meV_per_atom": 0, "magnetic_order": "none"}, "notes_on_the_results": {"notes": ["Within 1.5 eV of the Fermi level the density of states, per eV and atom and averaged over about 0.1 eV, is highest (1.26) at +1.30 eV. Within 1.5 eV of the Fermi level it is lowest (0.28) at +0.30 eV."]}, "run_times": {"this_property": ["Our DFT code, r²SCAN single point with density of states (9 atoms, 432 k-points, 2,200-point k-mesh for the density of states): 84 s on 4 vCPUs (AMD EPYC)."]}}